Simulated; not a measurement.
{"formula": "MnGe2Br6", "space_group": "C2/m", "property": "magnetic ordering temperature, exchange couplings and magnons", "method": {"name": "r²SCAN+U+rVV10 (U = 1.7 eV on Mn) fit to collinear orders' energies, with a classical Monte Carlo", "program": "The DFT code and UppASD 6.0.2", "known_error": "On oxides and fluorides with a U it was mostly too low, and came within a quarter of the measured ordering temperature for 7 of 9 in our first test but only 1 of 11 in a second, where it gave 0.1 to 2 times the measured one, and it was far too high for a ferromagnetic iodide."}, "notes": ["These values belong to the calculated collinear order, which may well not be the real one, and another order would have others.", "The couplings are from the energies of collinear orders, with the relaxed crystal held. 14 runs were made, in cells of up to 36 atoms. The k-meshes have 12 to 24 points.", "The Curie–Weiss temperature is much rougher than an ordering temperature, and can have the wrong sign where couplings compete.", "With the same couplings, quantum spins S would have mean-field and Curie–Weiss temperatures (S + 1)/S times as large as these classical ones.", "With a U the couplings and magnons may still be too strong. Classical spins order too low, which can hide that in the temperature.", "The remaining notes are on the crystal's structure and ground state.", "In our tests on five chlorides and bromides, the gap in r²SCAN with a U was up to 1.5 eV too narrow.", "r²SCAN+U+rVV10 can choose the wrong magnetic order, or give one to a crystal that really has none."], "caution": "Some of these results are doubtful; see the notes after them.", "structure": {"cell": {"a": 14.374, "b": 3.943, "c": 9.301, "beta": 103.81}, "sites": [["Mn", "2a", 0, 0, 0], ["Ge", "4i", 0.3335, 0, 0.6691], ["Br", "4i", 0.0229, 0, 0.2948], ["Br", "4i", 0.3063, 0, 0.3532], ["Br", "4i", 0.3663, 0, 0.9737]], "relaxed_in": "r²SCAN+U+rVV10 (U = 1.7 eV on Mn)", "starting_structure": "a calculated one from the Alexandria database"}, "values": {"neel_temperature_K": null}, "ground_state": {"method": "r²SCAN+U+rVV10", "program": "dft", "energy_above_hull_meV_per_atom": 12, "magnetic_order": "antiferromagnetic", "kind_of_order_is_decided_in_this_method": false}, "notes_on_the_results": {"notes": ["The fit is too poor for any of the figures below to be given as a value. Such a misfit comes from couplings of more than two spins, from orbitals that are filled differently in different orders, or from longer couplings than could be fitted.", "They are fitted to E = −Σ J e·e over pairs of unit vectors, so a positive J favours parallel spins. There are 4 couplings, out to 9.3 Å, which take in those of longer bonds. The fit misses the energies by 0.06 meV per spin, where those energies span 0.94 meV per spin. The spins are Mn 5.0 μB, by the orders' net moments.", "The chief couplings in meV, each with the first atom's number of such neighbours and how their spins lie: Mn–Mn +0.34 (2 at 3.94 Å, parallel), −0.08 (4 at 7.45 Å, opposed), −0.14 (2 at 7.89 Å, parallel), −0.08 (2 at 9.30 Å, opposed).", "All of one atom's couplings add up to: Mn +0.86 meV. In such a sum each counts as positive where it favours this order. In the model, parallel spins lie 0.46 meV per spin above this order, with the structure held.", "Cooled in UppASD, the model ends in a spiral or canted state, 0.03 meV per spin below this order. That gain is 6.0% of the cooled state's energy. In that state the Mn–Mn pairs at 3.94 Å that are parallel in this order have a mean cosine of +0.68, and the Mn–Mn pairs at 7.89 Å that are parallel in this order have a mean cosine of −0.07. The gain is under twice what the fit misses its own energies by, so it doesn't show which state is really lower.", "In a classical Monte Carlo (UppASD) the cooled state orders at 1.9 K, against 3.5 K in mean field. That state isn't the collinear order that was calculated. The Curie–Weiss temperature is −0.24 K for these classical spins.", "The remaining notes are on the crystal's structure and ground state.", "The magnetic order is undecided, since the lowest states are too close to rank with confidence."]}, "run_times": {"this_property": ["r²SCAN+U+rVV10 single point, 14 runs (spin-polarised): from 9 s (18 atoms, 24 k-points) to 24 s (36 atoms, 12 k-points) on 16 vCPUs (Intel Xeon), summing to 3.2 min.", "UppASD, classical Heisenberg Monte Carlo temperature scan with the model's ground state (2 spins and 10 couplings per cell, supercells of some thousands of spins): 74 s on 16 vCPUs (AMD EPYC).", "Together these used 71 vCPU-minutes."]}}